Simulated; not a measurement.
{"formula": "TiNiGa", "space_group": "P-6m2", "property": "orbital make-up of the electronic states", "method": {"name": "r²SCAN, with Löwdin's projections of the states", "program": "our DFT code", "known_error": "In our tests on 61 crystals, our DFT code and VASP agreed within 0.05 eV on a centre and 1 point on a share nine times in ten, but another choice of orbitals often changes a share by 10 to 60% of itself, and typically moves a centre by 0.1 eV, or by 0.3 for an early metal's d and 0.7 for a metal's p."}, "notes": ["Our DFT code projects the states on free atoms' orbitals, made orthogonal by Löwdin's method, and our own script averages over energy, so counts and shares are approximate.", "A shell's centre is the mean energy of the middle 80% of its filled states, over all its element's atoms, and its marks are the means around their 10% and 90% points. Its count includes its share of the bonds, so a formally empty shell has one too.", "Energies are from the Fermi level, and states are counted down to −12 eV, or −17 for Ti 3d, Ga 4s and Ga 4p. A shell may have gaps between its marks, so its centre is a mean and needn't be a level. Weight in a distant band can pull a mark far out, and the centre too.", "Densities of states are of both spins, and are converged to about 5%, except beside narrow peaks and in dips. Those at the Fermi level are averaged over about 0.1 eV, so beside a steep edge they take in its tail.", "The rest of the states lies in shells that aren't named, such as most elements' outer s, or in no orbital, as between the atoms. Most metals' empty p shells aren't projected on, so their neighbours' counts and shares take in part of that weight.", "The remaining notes are on the crystal's structure and ground state.", "r²SCAN can give a metal moments that are too large, or that the real one lacks, and can choose the wrong order."], "values": {"filled_shells": {"Ti 3d": {"electrons_per_atom": 2.9, "centre_eV": -1.82, "lower_mark_eV": -4.8, "upper_mark_eV": -0.3}, "Ni 3d": {"electrons_per_atom": 8.8, "centre_eV": -2.15, "lower_mark_eV": -3.3, "upper_mark_eV": -1.1}, "Ga 4s": {"electrons_per_atom": 1.2, "centre_eV": -7.04, "lower_mark_eV": -9.2, "upper_mark_eV": -2.7}, "Ga 4p": {"electrons_per_atom": 2.6, "centre_eV": -3.11, "lower_mark_eV": -6.6, "upper_mark_eV": -0.7}}, "states_at_the_fermi_level_per_eV_per_atom": 0.48, "mean_states_per_eV_per_atom_in_ranges_from_the_fermi_level": {"−1.5 to 0 eV": 0.89, "−0.3 to 0 eV": 0.62, "0 to 0.3 eV": 0.4, "0 to 1.5 eV": 0.76}, "shares_at_the_fermi_level_percent": {"Ti 3d": 54, "Ni 3d": 26, "Ga 4p": 13, "Ga 4s": 1, "the rest": 6}, "states_at_the_fermi_level_per_eV_per_atom_of_its_element": {"Ti 3d": 0.77, "Ni 3d": 0.37, "Ga 4s": 0.014, "Ga 4p": 0.19}}, "structure": {"cell": {"a": 4.119, "c": 2.811}, "sites": [["Ti", "1a", 0, 0, 0], ["Ni", "1d", "1/3", "2/3", 0.5], ["Ga", "1f", "2/3", "1/3", 0.5]], "relaxed_in": "r²SCAN", "starting_structure": "a calculated one from the Alexandria database"}, "ground_state": {"method": "r²SCAN", "program": "our DFT code", "energy_above_hull_meV_per_atom": 69, "magnetic_order": "ferromagnetic"}, "notes_on_the_results": {"notes": ["Within 1.5 eV of the Fermi level the density of states, per eV and atom and averaged over about 0.1 eV, is highest (1.50) at the lower end of that range. Within 1.5 eV of the Fermi level it is lowest (0.39) at +0.20 eV.", "The remaining notes are on the crystal's structure and ground state.", "The crystal lies 69 meV per atom above another structure of this formula, a measured one (COD 1522447) in space group P-62m."]}, "run_times": {"this_property": ["Our DFT code, r²SCAN single point with density of states (3 atoms, 1,300 k-points, 7,452-point k-mesh for the density of states, spin-polarised): 92 s on 4 vCPUs (Intel Xeon)."]}}